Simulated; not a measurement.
{"formula": "GaAlSb2", "space_group": "P-4m2", "property": "relaxed structure and formation energy", "method": {"name": "r²SCAN+rVV10", "program": "dft", "known_error": "On compounds with a large volume per atom in our tests, it missed measured formation enthalpies by 0.06 eV per atom and volumes by 1.7% on average. Its competing phases and elements may have used one too. Put on one zero, their energies agreed within 0.13 meV per atom in nine of ten, but about one magnetic run in fifty ended in another state."}, "notes": ["A learned potential took the relaxation's first steps, and DFT finished it. No distortion of lower symmetry was looked for, except any that an order of spins or orbitals brings, so the crystal may be unstable against one.", "The values with spin–orbit coupling rest on a further run, with no atom moved. All the others leave it out.", "The hull is built from a list of measured and predicted phases of these elements, in the same method. Most of those were relaxed by a learned potential and then loosely by DFT, which in a few left the potential's cell as it was.", "The formation energy is relative to α-Ga, fcc Al and rhombohedral Sb.", "Without spin–orbit coupling, a narrow gap in r²SCAN+rVV10 of a compound of Sb, Te, Hg or Tl can be too wide as well as too narrow.", "With spin–orbit coupling a gap in r²SCAN+rVV10 is usually too narrow, so it needn't be nearer the real one than the gap without."], "structure": {"cell": {"a": 4.338, "c": 6.129}, "sites": [["Ga", "1a", 0, 0, 0], ["Al", "1c", 0.5, 0.5, 0.5], ["Sb", "2g", 0, 0.5, 0.2487]], "relaxed_in": "r²SCAN+rVV10", "before_relaxation": {"source": "an ordered model of a disordered alloy, made by putting other elements into a structure from the Materials Project or the Crystallography Open Database and relaxing it with the learned potential PET-OMat", "space_group": "P-4m2", "cell": {"a": 4.401, "c": 6.223}, "sites": [["Ga", "1a", 0, 0, 0], ["Al", "1c", 0.5, 0.5, 0.5], ["Sb", "2g", 0, 0.5, 0.2497]]}}, "values": {"formation_energy_eV_per_atom": -0.218, "energy_above_hull_meV_per_atom": 4, "cohesive_energy_eV_per_atom": 3.31, "band_gap_eV": 0.74, "gap_is_direct": false, "least_direct_gap_eV": 0.91, "density_g_per_cm3": 4.9, "volume_Å3_per_atom": 28.83, "magnetic_order": "none", "formation_energy_with_spin_orbit_eV_per_atom": -0.217, "band_gap_with_spin_orbit_eV": 0.53, "least_direct_gap_with_spin_orbit_eV": 0.7, "dimensions_of_bonding": 3, "is_polar": false, "nearest_neighbours_Å": {"Ga–Sb": 2.65, "Al–Sb": 2.66}, "neighbours": {"Ga": "4 Sb at 2.65 Å [tetrahedron]", "Al": "4 Sb at 2.66 Å [tetrahedron]", "Sb": "2 Ga at 2.65 Å and 2 Al at 2.66 Å"}, "lowest_mixture_of_other_formulas": [{"formula": "AlSb", "space_group": "F-43m", "share_of_atoms": 0.5, "formation_energy_eV_per_atom": -0.238, "structure_is_from": "the Materials Project"}, {"formula": "GaSb", "space_group": "F-43m", "share_of_atoms": 0.5, "formation_energy_eV_per_atom": -0.206, "structure_is_from": "the Materials Project"}], "energy_above_that_mixture_meV_per_atom": 4}, "notes_on_the_results": {"notes": ["Another structure of this formula, one from the Materials Project in space group R3m, lies 1 meV per atom below the crystal, which counts as a tie, and has nearly the same volume.", "No moments survive from a start with parallel spins.", "The band gap is indirect, from Γ to R. The least direct gap lies at Γ."]}, "run_times": {"relaxation_and_ground_state": ["The learned potential PET-MAD, first guess at the structure, which DFT may not use (4 atoms): 13 s on 4 vCPUs (AMD EPYC).", "r²SCAN+rVV10 single point, 3 runs (4 atoms): from 7 s (96 k-points) to 10 s (72 k-points, spin-polarised) on 4 vCPUs, summing to 25 s.", "r²SCAN+rVV10 relaxation (4 atoms, 150 k-points, 5 steps): 15 s on 4 vCPUs (Intel Xeon).", "r²SCAN+rVV10 single point with band energies, 4 runs (4 atoms, 245 k-points): from 6 s (bands at 7 k-points) to 23 s (bands at 100 k-points) on 4 vCPUs, summing to 50 s.", "r²SCAN+rVV10+SOC single point with band energies (4 atoms, 96 k-points, bands at 10 k-points): 14 s on 4 vCPUs (Intel Xeon).", "r²SCAN+rVV10+SOC single point with band energies (4 atoms, 96 k-points, with a search for the band edges over many further k-points): 6 s on 16 vCPUs (AMD EPYC).", "Together these used 9.4 vCPU-minutes."]}}